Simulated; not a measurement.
{"formula": "ZrCo6Si4", "space_group": "P-6m2", "property": "magnetic moments under pressure", "method": {"name": "r²SCAN, from cells of slightly less and more volume with the shape and atoms relaxed, at 0 K", "program": "dft", "known_error": "In our tests of r²SCAN on three strongly magnetic metals, the net moment's fall with pressure was within 12% of the measured one in two of them, but three times too small in YFe₂, and in 29 crystals whose d ln m/d ln V was 1 or more, another meta-GGA found no magnetic order in half, and typically differed by a factor of two in the rest."}, "notes": ["The remaining notes are on the crystal's structure and ground state.", "r²SCAN can give a metal moments that are too large, or that the real one lacks, and can choose the wrong order."], "values": {"log_moment_slope_with_log_volume": 5.12, "hydrostatic_bulk_modulus_GPa": 209}, "structure": {"cell": {"a": 6.477, "c": 3.554}, "sites": [["Zr", "1a", 0, 0, 0], ["Co", "3j", 0.534, 0.466, 0], ["Co", "3k", 0.2034, 0.7966, 0.5], ["Si", "1c", "1/3", "2/3", 0], ["Si", "3k", 0.8022, 0.1978, 0.5]], "relaxed_in": "r²SCAN", "starting_structure": "a guess, made by putting other elements into another crystal's structure, and relaxing or resizing it with learned potentials"}, "ground_state": {"method": "r²SCAN", "program": "dft", "energy_above_hull_meV_per_atom": 0, "magnetic_order": "antiferromagnetic"}, "notes_on_the_results": {"notes": ["With 2% less and more volume (steps of 0.02 in ln V), and the shape and atoms relaxed, in the same magnetic order, the pressure changes by +4.38 and −3.99 GPa, which is a bulk modulus of 209 GPa. Each 1% of volume changes a by 0.34% and c by 0.31%.", "The integral of the spin density's size, which is 0.29 μB per atom, changes by −10.59% when squeezed and by +9.91% when stretched, so d ln m/d ln V is 5.12."]}, "run_times": {"this_property": ["r²SCAN relaxation in a fixed cell, 5 runs (22 atoms, 448 k-points, spin-polarised): from 42 s (2 steps) to 93 s (4 steps) on 16 vCPUs (AMD EPYC), summing to 5.0 min."]}}